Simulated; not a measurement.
{"formula": "Ca3MgFe2(CO3)6", "space_group": "P-1", "property": "relaxed structure and formation energy", "method": {"name": "r²SCAN+U (U = 2.5 eV on Fe)", "program": "dft", "known_error": "On oxides and halides with a U in our tests, it missed measured formation enthalpies by 0.03 eV per atom and volumes by 1% on average. Its competing phases and elements may have used any of our builds. Put on one zero, their energies agreed within 0.13 meV per atom in nine of ten, but about one magnetic run in fifty ended in another state."}, "notes": ["A learned potential took the relaxation's first steps, and DFT finished it. No distortion of lower symmetry was looked for, except any that an order of spins or orbitals brings, so the crystal may be unstable against one.", "The hull is built from a list of measured and predicted phases of these elements, in the same method. Most of those were relaxed by a learned potential and then loosely by DFT, which in a few left the potential's cell as it was.", "The energies of the metals with a U, and of O₂, F₂ and Cl₂, each have a shift that is fitted to measured formation enthalpies.", "A label such as Ca1 counts that element's sites, in the structure's order.", "In our tests on oxides, the gap in r²SCAN with a U missed measured ones by 0.5 eV on average, and was about as often too wide as too narrow.", "r²SCAN+U can choose the wrong magnetic order, or give one to a crystal that really has none.", "With a U, an order of the d orbitals can distort a crystal far more than it really does."], "caution": "Some of these results are doubtful; see the notes after them.", "values": {"formation_energy_eV_per_atom": -2.182, "energy_above_hull_meV_per_atom": 1, "band_gap_eV": 3.35, "density_g_per_cm3": 3.14, "volume_Å3_per_atom": 10.86, "magnetic_order": "antiferromagnetic", "kind_of_order_is_decided_in_this_method": true, "net_moment_μB_per_formula_unit": 0.0, "dimensions_of_bonding": 3, "is_polar": false, "nearest_neighbours_Å": {"C–O": 1.28, "Mg–O": 2.08, "Fe–O": 2.1, "Ca–O": 2.35}, "neighbours": {"Ca1 and Ca2": "6 O at 2.35 to 2.39 Å [CaO₆ octahedron, angles 86 to 94°]", "Mg": "6 O (2 at 2.08 and 4 at 2.09 Å) [MgO₆ octahedron]", "Fe": "6 O (2 at 2.10, 2 at 2.15 and 2 at 2.18 Å) [FeO₆ octahedron]", "C1, C2 and C3": "3 O at 1.28 to 1.29 Å", "O1, O2, O4, O5, O7 and O9": "1 C at 1.28 to 1.29 Å, 1 Fe at 2.10 to 2.18 Å and 1 Ca at 2.35 to 2.37 Å", "O3, O6 and O8": "1 C at 1.29 Å, 1 Mg at 2.08 to 2.09 Å and 1 Ca at 2.38 to 2.39 Å"}, "shortest_distances_of_other_pairs_Å": {"Ca–Mg": 3.82, "Ca–Fe": 3.86}, "lowest_mixture_of_other_formulas": [{"formula": "CaCO3", "space_group": "R-3c", "share_of_atoms": 0.333, "formation_energy_eV_per_atom": -2.522, "structure_is_from": "the Materials Project"}, {"formula": "FeCO3", "space_group": "C2/c", "share_of_atoms": 0.333, "formation_energy_eV_per_atom": -1.61, "structure_is_from": "the Materials Project"}, {"formula": "CaMg(CO3)2", "space_group": "R-3", "share_of_atoms": 0.333, "formation_energy_eV_per_atom": -2.417, "structure_is_from": "the Materials Project"}], "energy_above_that_mixture_meV_per_atom": 1}, "structure": {"cell": {"a": 4.811, "b": 4.83, "c": 16.095, "alpha": 90.37, "beta": 90.38, "gamma": 119.43}, "sites": [["Ca", "1a", 0, 0, 0], ["Ca", "2i", 0.3283, 0.6633, 0.3364], ["Mg", "1b", 0, 0, 0.5], ["Fe", "2i", 0.3361, 0.6682, 0.832], ["C", "2i", 0.0057, 0.0015, 0.7542], ["C", "2i", 0.3341, 0.6657, 0.09], ["C", "2i", 0.3366, 0.6687, 0.575], ["O", "2i", 0.0298, 0.7467, 0.7545], ["O", "2i", 0.0571, 0.6423, 0.0884], ["O", "2i", 0.0923, 0.3882, 0.5762], ["O", "2i", 0.2592, 0.275, 0.7527], ["O", "2i", 0.2705, 0.0201, 0.2477], ["O", "2i", 0.2988, 0.9143, 0.5762], ["O", "2i", 0.3603, 0.412, 0.09], ["O", "2i", 0.3804, 0.2955, 0.4242], ["O", "2i", 0.4136, 0.0601, 0.9115]], "relaxed_in": "r²SCAN+U (U = 2.5 eV on Fe)", "before_relaxation": {"source": "a calculated one from the Materials Project", "space_group": "P-3", "cell": {"a": 4.895, "c": 16.206}, "sites": [["Ca", "1a", 0, 0, 0], ["Ca", "2d", "1/3", "2/3", 0.3335], ["Mg", "1b", 0, 0, 0.5], ["Fe", "2d", "1/3", "2/3", 0.8333], ["C", "2c", 0, 0, 0.2437], ["C", "2d", "1/3", "2/3", 0.0896], ["C", "2d", "1/3", "2/3", 0.5767], ["O", "6g", 0.0262, 0.2776, 0.7551], ["O", "6g", 0.0557, 0.4154, 0.0884], ["O", "6g", 0.0849, 0.6982, 0.5776]]}}, "notes_on_the_results": {"notes": ["The crystal's relaxation began in space group P-3 with 30 atoms in the primitive cell, and didn't keep that symmetry.", "Through its 6 O, Ca1 shares corners with 6 Fe and 6 C. Through its 6 O, Ca2 shares corners with 3 Mg, 3 Fe and 6 C. Through its 6 O, Mg shares corners with 6 Ca and 6 C. Through its 6 O, Fe shares corners with 6 Ca and 6 C. Through their 3 O, C1 and C2 each share corners with 3 Ca and 3 Fe. Through its 3 O, C3 shares corners with 3 Ca and 3 Mg.", "The formation energy is relative to fcc Ca, hcp Mg, Fe's fitted energy, graphite and O₂'s fitted energy.", "No other structure of this formula was found to lie lower.", "Occupations of the d shells' natural orbitals, out of 1 for each spin, with U = 2.5 eV on Fe: Fe, majority 1.00 × 3, 0.99 × 2 and minority 0.99, 0.11, 0.08, 0.03, 0.02.", "The electrons with a U may settle in several states, and this is the lowest that a search found in this cell. The orbitals with a U have less symmetry than the starting structure, and the atoms were free to follow.", "Whether the band gap is direct is left open, since the calculated cell, of 60 atoms, is nearly 6 copies of a smaller one, whose bands it folds together."]}, "run_times": {"relaxation_and_ground_state": ["The learned potential PET-OMat, first guess at the structure, which DFT may not use (30 atoms): 8 s on 4 vCPUs (AMD EPYC).", "r²SCAN+U single point (30 atoms, 36 k-points, spin-polarised): 82 s on 4 vCPUs (Intel Xeon Platinum 8488C).", "r²SCAN+U search for the lowest filling of the orbitals, 3 runs (spin-polarised, light settings): from 5.5 min (30 atoms, 9 k-points) to 8.5 min (60 atoms, 6 k-points) on 4 vCPUs (Intel Xeon), summing to 22 min.", "r²SCAN+U single point, 8 runs (spin-polarised): from 42 s (30 atoms, 40 k-points) to 2.7 min (30 atoms, 36 k-points) on 4 vCPUs, summing to 11 min.", "r²SCAN+U single point, 26 runs: from 8 s (30 atoms, 40 k-points, light settings) to 2.3 min (60 atoms, 64 k-points, spin-polarised) on 16 vCPUs, summing to 13 min.", "r²SCAN+U relaxation (30 atoms, 36 k-points, spin-polarised, 11 steps): 2.8 min on 4 vCPUs (Intel Xeon 6975P-C).", "r²SCAN+U relaxation, 4 runs (30 atoms, spin-polarised): from 53 s (128 k-points, 2 steps) to 3.5 min (40 k-points, 14 steps) on 16 vCPUs, summing to 6.5 min.", "r²SCAN+U single point with band energies (60 atoms, 64 k-points, bands at 53 k-points, spin-polarised): 6 s on one H100 GPU.", "r²SCAN+U single point with band energies (60 atoms, 64 k-points, bands at 8 k-points, spin-polarised): 63 s on 16 vCPUs (AMD EPYC).", "Together these used 7.9 vCPU-hours and 6 s of an H100."]}}